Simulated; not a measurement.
{"series": "The ions of MoFₙ(OH), in the gas", "what_changes": "the number of F ligands, n", "about": "These values are gathered from the members' own records, and the series may have further members that aren't given here. A pair of members is compared in the methods that have both. The methods disagree on it if two put it in opposite orders, each by more than any stated margin, and it's otherwise too close to tell if one is within that margin. Signs are counted likewise. A percentage is null where the mean size is within the margin. Agreement between methods doesn't show that they're right.", "quantities": [{"quantity": "the vertical ionisation energy, in eV", "methods_and_checks": ["Single points in PySCF, in a triple-zeta basis with diffuse functions (quadruple zeta for CCSD(T)), on ωB97X-D3(BJ) structures, with a shared spin–orbit shift and, unless the value is vertical, zero-point energy. A member may never have been made. The check that follows covers only the members that are marked as within it. On 24 measured vertical ionisation energies of transition metals' compounds (d⁰ and d¹⁰ halides and oxides, metallocenes and two carbonyls), ωB97M-V is off by a mean of 0.22 eV (2.3%), which passes the limit of 5% that was set beforehand, as do its trends."], "members": [{"member": "Mo(OH)", "ωB97M-V": 7.48, "PBE0-D3(BJ)": 7.66, "r²SCAN-D4": 7.85, "B2GP-PLYP-D3(BJ)": 7.53, "CCSD(T)": 7.65}, {"member": "MoF(OH)", "ωB97M-V": 8.25, "PBE0-D3(BJ)": 8.36, "r²SCAN-D4": 8.34, "B2GP-PLYP-D3(BJ)": 8.3, "CCSD(T)": 8.39}, {"member": "MoF2(OH)", "ωB97M-V": 9.34, "PBE0-D3(BJ)": 9.34, "r²SCAN-D4": 9.06, "B2GP-PLYP-D3(BJ)": 9.23, "CCSD(T)": 9.3}, {"member": "MoF4(OH)", "note": "CCSD(T) is unsure, since its triples move it by 0.76 eV for this value.", "ωB97M-V": 10.26, "PBE0-D3(BJ)": 10.09, "r²SCAN-D4": 9.57, "B2GP-PLYP-D3(BJ)": 9.84, "CCSD(T)": 10.03}, {"member": "MoF5(OH)", "ωB97M-V": 13.74, "PBE0-D3(BJ)": 13.52, "r²SCAN-D4": 13.11, "B2GP-PLYP-D3(BJ)": 13.71, "CCSD(T)": 13.77}], "agreement": {"margin": 0.05, "all methods": {"on_each_member's_sign": {"agree": 5, "disagree": 0}, "on_each_pair's_order": {"agree": 10, "disagree": 0}}, "PBE0-D3(BJ) against ωB97M-V": {"on_each_member's_sign": {"agree": 5, "disagree": 0}, "on_each_pair's_order": {"agree": 10, "disagree": 0}, "mean_difference": -0.02, "mean_absolute_difference_as_percent_of_the_mean_size": 1.4, "mean_absolute_difference_in_changes_between_members_as_percent_of_their_mean_size": 7.4}, "r²SCAN-D4 against ωB97M-V": {"on_each_member's_sign": {"agree": 5, "disagree": 0}, "on_each_pair's_order": {"agree": 10, "disagree": 0}, "mean_difference": -0.228, "mean_absolute_difference_as_percent_of_the_mean_size": 4.2, "mean_absolute_difference_in_changes_between_members_as_percent_of_their_mean_size": 19.5}, "B2GP-PLYP-D3(BJ) against ωB97M-V": {"on_each_member's_sign": {"agree": 5, "disagree": 0}, "on_each_pair's_order": {"agree": 10, "disagree": 0}, "mean_difference": -0.092, "mean_absolute_difference_as_percent_of_the_mean_size": 1.3, "mean_absolute_difference_in_changes_between_members_as_percent_of_their_mean_size": 7.6}, "CCSD(T) against ωB97M-V": {"on_each_member's_sign": {"agree": 5, "disagree": 0}, "on_each_pair's_order": {"agree": 10, "disagree": 0}, "mean_difference": 0.014, "mean_absolute_difference_as_percent_of_the_mean_size": 1.2, "mean_absolute_difference_in_changes_between_members_as_percent_of_their_mean_size": 6.7}}}, {"quantity": "the adiabatic ionisation energy, in eV", "methods_and_checks": ["Single points in PySCF, in a triple-zeta basis with diffuse functions (quadruple zeta for CCSD(T)), on ωB97X-D3(BJ) structures, with a shared spin–orbit shift and, unless the value is vertical, zero-point energy. A member may never have been made. Each ion has the lowest form that any start reached. Other isomers weren't searched for, and may lie lower. The check that follows covers only the members that are marked as within it. On 23 measured adiabatic ionisation energies of transition metals' compounds (small oxides, carbonyls, Cp compounds and three monofluorides), ωB97M-V is off by a mean of 0.22 eV (2.9%), which passes the limit of 5% that was set beforehand, as do its trends."], "members": [{"member": "Mo(OH)", "ωB97M-V": 7.39, "PBE0-D3(BJ)": 7.57, "r²SCAN-D4": 7.76, "B2GP-PLYP-D3(BJ)": 7.46, "CCSD(T)": 7.58}, {"member": "MoF(OH)", "ωB97M-V": 7.86, "PBE0-D3(BJ)": 7.9, "r²SCAN-D4": 7.82, "B2GP-PLYP-D3(BJ)": 7.8, "CCSD(T)": 7.84}, {"member": "MoF2(OH)", "ωB97M-V": 8.68, "PBE0-D3(BJ)": 8.68, "r²SCAN-D4": 8.51, "B2GP-PLYP-D3(BJ)": 8.62, "CCSD(T)": 8.69}, {"member": "MoF4(OH)", "note": "MoF4(OH)⁺ keeps 2 imaginary modes, of up to 104i cm⁻¹, which pushing the atoms that way didn't remove.", "ωB97M-V": 9.66, "PBE0-D3(BJ)": 9.51, "r²SCAN-D4": 9.18, "B2GP-PLYP-D3(BJ)": 9.43, "CCSD(T)": 9.58}, {"member": "MoF5(OH)", "ωB97M-V": 11.75, "PBE0-D3(BJ)": 11.69, "r²SCAN-D4": 11.65, "B2GP-PLYP-D3(BJ)": 11.79, "CCSD(T)": 11.83}], "agreement": {"margin": 0.05, "all methods": {"on_each_member's_sign": {"agree": 5, "disagree": 0}, "on_each_pair's_order": {"agree": 10, "disagree": 0}}, "PBE0-D3(BJ) against ωB97M-V": {"on_each_member's_sign": {"agree": 5, "disagree": 0}, "on_each_pair's_order": {"agree": 10, "disagree": 0}, "mean_difference": 0.002, "mean_absolute_difference_as_percent_of_the_mean_size": 0.9, "mean_absolute_difference_in_changes_between_members_as_percent_of_their_mean_size": 7.2}, "r²SCAN-D4 against ωB97M-V": {"on_each_member's_sign": {"agree": 5, "disagree": 0}, "on_each_pair's_order": {"agree": 10, "disagree": 0}, "mean_difference": -0.084, "mean_absolute_difference_as_percent_of_the_mean_size": 2.6, "mean_absolute_difference_in_changes_between_members_as_percent_of_their_mean_size": 17.4}, "B2GP-PLYP-D3(BJ) against ωB97M-V": {"on_each_member's_sign": {"agree": 5, "disagree": 0}, "on_each_pair's_order": {"agree": 10, "disagree": 0}, "mean_difference": -0.048, "mean_absolute_difference_as_percent_of_the_mean_size": 1.0, "mean_absolute_difference_in_changes_between_members_as_percent_of_their_mean_size": 6.7}, "CCSD(T) against ωB97M-V": {"on_each_member's_sign": {"agree": 5, "disagree": 0}, "on_each_pair's_order": {"agree": 10, "disagree": 0}, "mean_difference": 0.036, "mean_absolute_difference_as_percent_of_the_mean_size": 0.8, "mean_absolute_difference_in_changes_between_members_as_percent_of_their_mean_size": 6.1}}}, {"quantity": "the adiabatic electron affinity, in eV", "methods_and_checks": ["Single points in PySCF, in a triple-zeta basis with diffuse functions (quadruple zeta for CCSD(T)), on ωB97X-D3(BJ) structures, with a shared spin–orbit shift and, unless the value is vertical, zero-point energy. A member may never have been made. Each ion has the lowest form that any start reached. Other isomers weren't searched for, and may lie lower. The check that follows covers only the members that are marked as within it. On 36 measured adiabatic electron affinities of transition metals' compounds (mostly oxides and carbonyls, with only two halides), ωB97M-V is off by a mean of 0.20 eV (9.8%), which passes the limit of 12% that was set beforehand, as do its trends."], "members": [{"member": "Mo(OH)", "ωB97M-V": 0.74, "PBE0-D3(BJ)": 0.5, "r²SCAN-D4": 0.49, "B2GP-PLYP-D3(BJ)": 0.64, "CCSD(T)": 0.8}, {"member": "MoF(OH)", "note": "The methods disagree on the spin of MoF(OH)⁻: the quartet is lower in ωB97M-V, by up to 0.15 eV. The relaxed MoF(OH)⁻ is taken as the sextet in every method.", "ωB97M-V": 0.87, "PBE0-D3(BJ)": 0.95, "r²SCAN-D4": 0.9, "B2GP-PLYP-D3(BJ)": 0.93, "CCSD(T)": 1.0}, {"member": "MoF2(OH)", "note": "The methods disagree on the spin of MoF2(OH)⁻: the quintet is lower in PBE0-D3(BJ) and r²SCAN-D4, by up to 0.08 eV. The relaxed MoF2(OH)⁻ is taken as the triplet in every method. In the reference determinant of B2GP-PLYP-D3(BJ), MoF2(OH)⁻ is a mixture of spins (⟨S²⟩ is 2.17, against 2.00 for a pure triplet), which makes B2GP-PLYP-D3(BJ) less sure.", "ωB97M-V": 0.97, "PBE0-D3(BJ)": 0.83, "r²SCAN-D4": 0.87, "B2GP-PLYP-D3(BJ)": 0.96, "CCSD(T)": 1.04}, {"member": "MoF4(OH)", "ωB97M-V": 3.0, "PBE0-D3(BJ)": 2.83, "r²SCAN-D4": 2.56, "B2GP-PLYP-D3(BJ)": 2.88, "CCSD(T)": 3.0}, {"member": "MoF5(OH)", "ωB97M-V": 3.89, "PBE0-D3(BJ)": 3.65, "r²SCAN-D4": 3.28, "B2GP-PLYP-D3(BJ)": 3.63, "CCSD(T)": 3.8}], "agreement": {"margin": 0.05, "all methods": {"on_each_member's_sign": {"agree": 5, "disagree": 0}, "on_each_pair's_order": {"agree": 9, "disagree": 1}}, "PBE0-D3(BJ) against ωB97M-V": {"on_each_member's_sign": {"agree": 5, "disagree": 0}, "on_each_pair's_order": {"agree": 9, "disagree": 1}, "mean_difference": -0.142, "mean_absolute_difference_as_percent_of_the_mean_size": 9.2, "mean_absolute_difference_in_changes_between_members_as_percent_of_their_mean_size": 8.8}, "r²SCAN-D4 against ωB97M-V": {"on_each_member's_sign": {"agree": 5, "disagree": 0}, "on_each_pair's_order": {"agree": 9, "disagree": 0, "too_close_to_tell": 1}, "mean_difference": -0.274, "mean_absolute_difference_as_percent_of_the_mean_size": 15.1, "mean_absolute_difference_in_changes_between_members_as_percent_of_their_mean_size": 19.2}, "B2GP-PLYP-D3(BJ) against ωB97M-V": {"on_each_member's_sign": {"agree": 5, "disagree": 0}, "on_each_pair's_order": {"agree": 9, "disagree": 0, "too_close_to_tell": 1}, "mean_difference": -0.086, "mean_absolute_difference_as_percent_of_the_mean_size": 5.8, "mean_absolute_difference_in_changes_between_members_as_percent_of_their_mean_size": 8.9}, "CCSD(T) against ωB97M-V": {"on_each_member's_sign": {"agree": 5, "disagree": 0}, "on_each_pair's_order": {"agree": 9, "disagree": 0, "too_close_to_tell": 1}, "mean_difference": 0.034, "mean_absolute_difference_as_percent_of_the_mean_size": 3.7, "mean_absolute_difference_in_changes_between_members_as_percent_of_their_mean_size": 6.0}}}, {"quantity": "the peak of the total cross section for ionisation by electrons, in Å²", "methods_and_checks": ["The binary-encounter-Bethe (BEB) model, on PySCF's Hartree–Fock orbitals with its threshold moved to DFT's ionisation energy, or on G₀W₀'s levels from ωB97X-D3(BJ). Both have core potentials beyond Ne. On 1 measured peak cross section of a transition metal's compound, BEB on Hartree–Fock's levels is off by 0.30 Å² (2.0%), but that is too few to judge."], "members": [{"member": "Mo(OH)", "BEB on Hartree–Fock's levels": 7.44, "BEB on G₀W₀'s levels": 9.04}, {"member": "MoF(OH)", "BEB on Hartree–Fock's levels": 7.41, "BEB on G₀W₀'s levels": 8.96}, {"member": "MoF2(OH)", "BEB on Hartree–Fock's levels": 7.91, "BEB on G₀W₀'s levels": 9.41}, {"member": "MoF4(OH)", "BEB on Hartree–Fock's levels": 8.62, "BEB on G₀W₀'s levels": 10.8}, {"member": "MoF5(OH)", "BEB on Hartree–Fock's levels": 9.31, "BEB on G₀W₀'s levels": 11.8}], "agreement": {"BEB on G₀W₀'s levels against BEB on Hartree–Fock's levels": {"on_each_member's_sign": {"agree": 5, "disagree": 0}, "on_each_pair's_order": {"agree": 10, "disagree": 0}, "mean_difference": 1.86, "mean_absolute_difference_as_percent_of_the_mean_size": 22.9, "mean_absolute_difference_in_changes_between_members_as_percent_of_their_mean_size": 52.4}}}, {"quantity": "the mean static electronic polarisability, in Å³", "methods_and_checks": ["ωB97M-V without its VV10 term, in PySCF, with all electrons in x2c-TZVPPall and diffuse functions. The polarisability is the electronic part alone, from the dipole in small static fields. The check that follows covers only the members that are marked as within it. On 16 measured polarisabilities (of hydrides, halides, three metallocenes and OsO4), ωB97M-V is off by a mean of 0.31 Å³ (3.6%), which passes the limit of 6% that was set beforehand, as do its trends."], "members": [{"member": "Mo(OH)", "ωB97M-V": 10.0}, {"member": "MoF(OH)", "ωB97M-V": 7.54}, {"member": "MoF2(OH)", "ωB97M-V": 6.25}, {"member": "MoF4(OH)", "ωB97M-V": 7.0}, {"member": "MoF5(OH)", "ωB97M-V": 7.93}]}]}